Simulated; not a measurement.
{"formula": "RuSbO4", "space_group": "I4_1md", "property": "electric field gradients and quadrupole couplings", "method": {"name": "r²SCAN", "program": "dft", "known_error": "In our tests on 74 crystals, none a known magnet or with a U, 83 quadrupole couplings lay typically 10% from the measured ones, but small ones can be far off, and in four salts with nearly degenerate d orbitals Fe's Mössbauer splittings were mostly 1.6 to 3 times too large."}, "notes": ["The gradients are for atoms at rest. Vzz is the tensor's principal value of largest size. A coupling is the size of eQVzz/h, for the isotope's tabulated quadrupole moment Q (Stone, IAEA, INDC(NDS)-0833, 2021). A site's number counts its element's sites in the structure's order.", "Spin–orbit coupling is left out, which can move the gradients at and beside Sb. In our tests it moved some heavy elements' by next to nothing, and Bi's in Bi₂Se₃ by over half.", "The gradients are those of the magnetic state, whose order, uneven filling of the orbitals or slight distortion can give a site a gradient or an asymmetry that the structure's symmetry forbids. Where it makes a site's atoms differ, the largest is given. An NQR line leaves out the hyperfine field of that order, which would split it.", "The remaining notes are on the crystal's structure and ground state.", "The magnetic orders were compared without spin–orbit coupling, which is strong on Ru, and can change which is lowest.", "r²SCAN can choose the wrong magnetic order, or give one to a crystal that really has none."], "caution": "The crystal's structure or ground state is in some doubt; see the notes after the results.", "values": {"sites": {"Ru": {"Vzz_1e21_V_per_m2": -12.4, "asymmetry": 0.69, "isotope": "101Ru", "quadrupole_coupling_size_MHz": 138, "highest_NQR_line_MHz": 38.3}, "Sb": {"Vzz_1e21_V_per_m2": -6.21, "asymmetry": 0.02, "Vzz_axis": "along c", "isotope": "121Sb", "quadrupole_coupling_size_MHz": 81.6, "highest_NQR_line_MHz": 24.5}, "O1": {"Vzz_1e21_V_per_m2": -12.1, "asymmetry": 0.51, "isotope": "17O", "quadrupole_coupling_size_MHz": 7.5, "highest_NQR_line_MHz": 2.15}, "O2": {"Vzz_1e21_V_per_m2": -10.7, "asymmetry": 0.38, "isotope": "17O", "quadrupole_coupling_size_MHz": 6.62, "highest_NQR_line_MHz": 1.93}}}, "structure": {"cell": {"a": 6.551, "c": 6.303}, "sites": [["Ru", "4a", 0, 0, 0], ["Sb", "4a", 0, 0, 0.4913], ["O", "8b", 0, 0.1923, 0.7377], ["O", "8b", 0, 0.1953, 0.248]], "relaxed_in": "r²SCAN", "starting_structure": "a calculated one from the Alexandria database"}, "ground_state": {"method": "r²SCAN", "program": "dft", "energy_above_hull_meV_per_atom": 0, "magnetic_order": "antiferromagnetic"}, "notes_on_the_results": {"notes": ["By Löwdin's projections, Sb's p orbital along the axis of Vzz holds 0.57 electrons, and the two across it 0.58 each on average. These counts move charge from anions to cations, so they compare only between sites with like neighbours, and to about 0.03 electron. In our tests an imbalance of under 0.2 electron followed the gradient poorly.", "The remaining notes are on the crystal's structure and ground state.", "Without a U, the gap in r²SCAN of a compound with moments on an open d shell can be several times too narrow."]}, "run_times": {"this_property": ["r²SCAN single point with electric field gradients (12 atoms, 256 k-points, spin-polarised): 55 s on 4 vCPUs (AMD EPYC).", "r²SCAN single point (12 atoms, 256 k-points, spin-polarised): 64 s on 4 vCPUs (AMD EPYC).", "Together these used 7.9 vCPU-minutes."]}}